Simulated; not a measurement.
{"series": "The ions of Rh(O)X2, in the gas", "what_changes": "the ligand X", "about": "These values are gathered from the members' own records, and the series may have further members that aren't given here. A pair of members is compared in the methods that have both. The methods disagree on it if two put it in opposite orders, each by more than any stated margin, and it's otherwise too close to tell if one is within that margin. Signs are counted likewise. A percentage is null where the mean size is within the margin. Agreement between methods doesn't show that they're right.", "quantities": [{"quantity": "the vertical ionisation energy, in eV", "methods_and_checks": ["Single points in PySCF, in a triple-zeta basis with diffuse functions (quadruple zeta for CCSD(T)), on ωB97X-D3(BJ) structures, with a shared spin–orbit shift and, unless the value is vertical, zero-point energy. A member may never have been made. The check that follows covers only the members that are marked as within it. On 24 measured vertical ionisation energies of transition metals' compounds (d⁰ and d¹⁰ halides and oxides, metallocenes and two carbonyls), ωB97M-V is off by a mean of 0.22 eV (2.3%), which passes the limit of 5% that was set beforehand, as do its trends."], "members": [{"member": "Rh(O)H2 (X = H)", "ωB97M-V": 9.48, "PBE0-D3(BJ)": 9.36, "r²SCAN-D4": 9.25, "B2GP-PLYP-D3(BJ)": 9.39, "CCSD(T)": 9.39}, {"member": "RhOF2 (X = F)", "ωB97M-V": 11.68, "PBE0-D3(BJ)": 11.48, "r²SCAN-D4": 11.14, "B2GP-PLYP-D3(BJ)": 11.83, "CCSD(T)": 11.59}, {"member": "RhOCl2 (X = Cl)", "ωB97M-V": 10.72, "PBE0-D3(BJ)": 10.42, "r²SCAN-D4": 10.08, "B2GP-PLYP-D3(BJ)": 10.53, "CCSD(T)": 10.48}, {"member": "RhOBr2 (X = Br)", "ωB97M-V": 10.19, "PBE0-D3(BJ)": 9.88, "r²SCAN-D4": 9.58, "B2GP-PLYP-D3(BJ)": 9.8, "CCSD(T)": 9.93}, {"member": "RhOI2 (X = I)", "ωB97M-V": 9.37, "PBE0-D3(BJ)": 9.08, "r²SCAN-D4": 8.82, "B2GP-PLYP-D3(BJ)": 8.99, "CCSD(T)": 9.06}, {"member": "RhO(OH)2 (X = OH, hydroxo)", "ωB97M-V": 10.27, "PBE0-D3(BJ)": 10.07, "r²SCAN-D4": 9.84, "B2GP-PLYP-D3(BJ)": 10.42, "CCSD(T)": 10.21}], "agreement": {"margin": 0.05, "all methods": {"on_each_member's_sign": {"agree": 6, "disagree": 0}, "on_each_pair's_order": {"agree": 15, "disagree": 0}}, "PBE0-D3(BJ) against ωB97M-V": {"on_each_member's_sign": {"agree": 6, "disagree": 0}, "on_each_pair's_order": {"agree": 15, "disagree": 0}, "mean_difference": -0.237, "mean_absolute_difference_as_percent_of_the_mean_size": 2.3, "mean_absolute_difference_in_changes_between_members_as_percent_of_their_mean_size": 8.7}, "r²SCAN-D4 against ωB97M-V": {"on_each_member's_sign": {"agree": 6, "disagree": 0}, "on_each_pair's_order": {"agree": 15, "disagree": 0}, "mean_difference": -0.5, "mean_absolute_difference_as_percent_of_the_mean_size": 4.9, "mean_absolute_difference_in_changes_between_members_as_percent_of_their_mean_size": 16.9}, "B2GP-PLYP-D3(BJ) against ωB97M-V": {"on_each_member's_sign": {"agree": 6, "disagree": 0}, "on_each_pair's_order": {"agree": 15, "disagree": 0}, "mean_difference": -0.125, "mean_absolute_difference_as_percent_of_the_mean_size": 2.2, "mean_absolute_difference_in_changes_between_members_as_percent_of_their_mean_size": 28.6}, "CCSD(T) against ωB97M-V": {"on_each_member's_sign": {"agree": 6, "disagree": 0}, "on_each_pair's_order": {"agree": 15, "disagree": 0}, "mean_difference": -0.175, "mean_absolute_difference_as_percent_of_the_mean_size": 1.7, "mean_absolute_difference_in_changes_between_members_as_percent_of_their_mean_size": 12.4}}}, {"quantity": "the adiabatic ionisation energy, in eV"}, {"quantity": "the adiabatic electron affinity, in eV", "methods_and_checks": ["Single points in PySCF, in a triple-zeta basis with diffuse functions (quadruple zeta for CCSD(T)), on ωB97X-D3(BJ) structures, with a shared spin–orbit shift and, unless the value is vertical, zero-point energy. A member may never have been made. Each ion has the lowest form that any start reached. Other isomers weren't searched for, and may lie lower. The check that follows covers only the members that are marked as within it. On 36 measured adiabatic electron affinities of transition metals' compounds (mostly oxides and carbonyls, with only two halides), ωB97M-V is off by a mean of 0.20 eV (9.8%), which passes the limit of 12% that was set beforehand, as do its trends."], "members": [{"member": "Rh(O)H2 (X = H)", "ωB97M-V": 2.09, "PBE0-D3(BJ)": 1.95, "r²SCAN-D4": 1.96, "B2GP-PLYP-D3(BJ)": 2.36, "CCSD(T)": 2.2}, {"member": "RhOF2 (X = F)", "ωB97M-V": 3.28, "PBE0-D3(BJ)": 3.1, "r²SCAN-D4": 2.92, "B2GP-PLYP-D3(BJ)": 3.01, "CCSD(T)": 3.14}, {"member": "RhOCl2 (X = Cl)", "ωB97M-V": 3.62, "PBE0-D3(BJ)": 3.4, "r²SCAN-D4": 3.22, "B2GP-PLYP-D3(BJ)": 3.35, "CCSD(T)": 3.45}, {"member": "RhOBr2 (X = Br)", "ωB97M-V": 3.66, "PBE0-D3(BJ)": 3.42, "r²SCAN-D4": 3.23, "B2GP-PLYP-D3(BJ)": 3.31, "CCSD(T)": 3.47}, {"member": "RhOI2 (X = I)", "ωB97M-V": 3.7, "PBE0-D3(BJ)": 3.42, "r²SCAN-D4": 3.21, "B2GP-PLYP-D3(BJ)": 3.23, "CCSD(T)": 3.4}, {"member": "RhO(OH)2 (X = OH, hydroxo)", "note": "The methods disagree on the spin of RhO(OH)2⁻: the triplet is lower in PBE0-D3(BJ) and r²SCAN-D4, by up to 0.02 eV. The relaxed RhO(OH)2⁻ is taken as the singlet in every method.", "ωB97M-V": 2.21, "PBE0-D3(BJ)": 1.94, "r²SCAN-D4": 1.77, "B2GP-PLYP-D3(BJ)": 2.1, "CCSD(T)": 2.19}], "agreement": {"margin": 0.05, "all methods": {"on_each_member's_sign": {"agree": 6, "disagree": 0}, "on_each_pair's_order": {"agree": 11, "disagree": 2, "too_close_to_tell": 2}}, "PBE0-D3(BJ) against ωB97M-V": {"on_each_member's_sign": {"agree": 6, "disagree": 0}, "on_each_pair's_order": {"agree": 11, "disagree": 0, "too_close_to_tell": 4}, "mean_difference": -0.222, "mean_absolute_difference_as_percent_of_the_mean_size": 7.2, "mean_absolute_difference_in_changes_between_members_as_percent_of_their_mean_size": 7.8}, "r²SCAN-D4 against ωB97M-V": {"on_each_member's_sign": {"agree": 6, "disagree": 0}, "on_each_pair's_order": {"agree": 11, "disagree": 1, "too_close_to_tell": 3}, "mean_difference": -0.375, "mean_absolute_difference_as_percent_of_the_mean_size": 12.1, "mean_absolute_difference_in_changes_between_members_as_percent_of_their_mean_size": 16.2}, "B2GP-PLYP-D3(BJ) against ωB97M-V": {"on_each_member's_sign": {"agree": 6, "disagree": 0}, "on_each_pair's_order": {"agree": 11, "disagree": 2, "too_close_to_tell": 2}, "mean_difference": -0.2, "mean_absolute_difference_as_percent_of_the_mean_size": 9.4, "mean_absolute_difference_in_changes_between_members_as_percent_of_their_mean_size": 34.7}, "CCSD(T) against ωB97M-V": {"on_each_member's_sign": {"agree": 6, "disagree": 0}, "on_each_pair's_order": {"agree": 11, "disagree": 0, "too_close_to_tell": 4}, "mean_difference": -0.118, "mean_absolute_difference_as_percent_of_the_mean_size": 5.0, "mean_absolute_difference_in_changes_between_members_as_percent_of_their_mean_size": 20.3}}}, {"quantity": "the peak of the total cross section for ionisation by electrons, in Å²", "methods_and_checks": ["The binary-encounter-Bethe (BEB) model, on PySCF's Hartree–Fock orbitals with its threshold moved to DFT's ionisation energy, or on G₀W₀'s levels from ωB97X-D3(BJ). Both have core potentials beyond Ne. On 1 measured peak cross section of a transition metal's compound, BEB on Hartree–Fock's levels is off by 0.30 Å² (2.0%), but that is too few to judge."], "members": [{"member": "Rh(O)H2 (X = H)", "BEB on Hartree–Fock's levels": 7.0, "BEB on G₀W₀'s levels": 8.31}, {"member": "RhOF2 (X = F)", "BEB on Hartree–Fock's levels": 6.98, "BEB on G₀W₀'s levels": 8.71}, {"member": "RhOCl2 (X = Cl)", "BEB on Hartree–Fock's levels": 11.0, "BEB on G₀W₀'s levels": 13.1}, {"member": "RhOBr2 (X = Br)", "BEB on Hartree–Fock's levels": 12.6, "BEB on G₀W₀'s levels": 14.8}, {"member": "RhOI2 (X = I)", "BEB on Hartree–Fock's levels": 15.1, "BEB on G₀W₀'s levels": 17.2}, {"member": "RhO(OH)2 (X = OH, hydroxo)", "BEB on Hartree–Fock's levels": 9.0, "BEB on G₀W₀'s levels": 11.0}], "agreement": {"BEB on G₀W₀'s levels against BEB on Hartree–Fock's levels": {"on_each_member's_sign": {"agree": 6, "disagree": 0}, "on_each_pair's_order": {"agree": 14, "disagree": 1}, "mean_difference": 1.91, "mean_absolute_difference_as_percent_of_the_mean_size": 18.5, "mean_absolute_difference_in_changes_between_members_as_percent_of_their_mean_size": 9.5}}}, {"quantity": "the mean static electronic polarisability, in Å³", "methods_and_checks": ["ωB97M-V without its VV10 term, in PySCF, with all electrons in x2c-TZVPPall and diffuse functions. The polarisability is the electronic part alone, from the dipole in small static fields. The check that follows covers only the members that are marked as within it. On 16 measured polarisabilities (of hydrides, halides, three metallocenes and OsO4), ωB97M-V is off by a mean of 0.31 Å³ (3.6%), which passes the limit of 6% that was set beforehand, as do its trends."], "members": [{"member": "Rh(O)H2 (X = H)", "ωB97M-V": 6.31}, {"member": "RhOF2 (X = F)", "ωB97M-V": 5.54}, {"member": "RhOCl2 (X = Cl)", "ωB97M-V": 10.4}, {"member": "RhOBr2 (X = Br)", "ωB97M-V": 13.0}, {"member": "RhOI2 (X = I)", "ωB97M-V": 17.4}, {"member": "RhO(OH)2 (X = OH, hydroxo)", "ωB97M-V": 7.33}]}]}